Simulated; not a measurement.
{"formula": "CrPt2Si3", "space_group": "Pmc2_1", "property": "altermagnetism and spin splitting", "method": {"name": "r²SCAN", "program": "dft", "known_error": "Its classing of a given order agreed with a second analysis for all 137 antiferromagnets in our tests, so it is as sure as the calculated order and structure."}, "notes": ["The values leave out spin–orbit coupling.", "The remaining notes are on the crystal's structure and ground state.", "r²SCAN puts the magnetic metals Cr, Fe and Co too low in energy beside many of their compounds, so one that has been made can seem unstable, most of all where that element is among its competing phases.", "r²SCAN can give a metal moments that are too large, or that the real one lacks, and can choose the wrong order."], "structure": {"cell": {"a": 3.424, "b": 8.981, "c": 5.424}, "sites": [["Cr", "2a", 0, 0.1081, 0], ["Pt", "2a", 0, 0.2015, 0.4976], ["Pt", "2b", 0.5, 0.4663, 0.5014], ["Si", "2a", 0, 0.3671, 0.1558], ["Si", "2b", 0.5, 0.0482, 0.3119], ["Si", "2b", 0.5, 0.2711, 0.8221]], "relaxed_in": "r²SCAN", "starting_structure": "a guess, made by putting other elements into another crystal's structure, and relaxing or resizing it with learned potentials"}, "values": {"is_altermagnet": false, "largest_spin_moment_within_a_sphere_μB": 0.66, "best_other_order_less_best_altermagnet_meV_per_magnetic_atom": -8.8}, "ground_state": {"method": "r²SCAN", "program": "dft", "energy_above_hull_meV_per_atom": 25, "magnetic_order": "antiferromagnetic"}, "notes_on_the_results": {"notes": ["In the calculated order, spins are opposed in all of the Cr–Cr pairs at 3.34 Å and in all at 3.42 Å. The real crystal's pattern can be another.", "It isn't an altermagnet, since a translation takes one spin's atoms to the other's, which makes the two spins' bands the same at every k-point. Of the orders that were searched, the best altermagnet lies 8.8 meV per Cr higher. That compares the best order of each sort on the structure and k-points of the search's rougher runs, and so leaves out what each gains by relaxing."]}}